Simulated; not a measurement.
{"series": "dissociative adsorption, as the site's atoms change (reaction: H₂O(g) → OH* + H*; crystal: Si; face: (001)-2×1; cover of the other sites: none; site: neighbouring atoms of two dimers in one row)", "what_changes": "the site's atoms", "about": "These values are gathered from the members' own records, and the series may have further members that aren't given here. A pair of members is compared in the methods that have both. The methods disagree on it if two put it in opposite orders, each by more than any stated margin, and it's otherwise too close to tell if one is within that margin. Signs are counted likewise. A percentage is null where the mean size is within the margin. Agreement between methods doesn't show that they're right.", "quantities": [{"quantity": "the barrier from the lowest earlier minimum on the surface to the saddle, in eV", "methods_and_checks": ["Plane-wave PAW DFT on slabs in the DFT code, with no zero-point terms. A learned potential proposed the structures, r²SCAN+rVV10 converged them, and any other method is a single point on those. This sort of step missed our check against measurements. Against 3 measured activation energies of hydrides' and HCl's sticking on Si(001) and Ge(001), with zero-point terms added and the lowest of our mechanisms for each, r²SCAN+rVV10 was off by 0.33 eV on average (98% of their mean size), and too low in each. On the same structures the error was 0.26 eV (77%) in HSE06-D3(BJ), 0.21 eV (62%) in rev-vdW-DF2, 0.19 eV (57%) in RPBE. An apparent activation energy of sticking is only a rough measure of the saddle's energy from the gas. RPBE has no dispersion term, so can put a state that dispersion binds, as it does a large adsorbed molecule, far too high. The methods' agreement is therefore also counted without it."], "members": [{"member": "at neighbouring atoms of two dimers in one row (bare Ge and bare Ge)", "note": "Its own record lists a doubt.", "r²SCAN+rVV10": 1.06, "HSE06-D3(BJ)": 1.22, "rev-vdW-DF2": 1.02, "RPBE": 1.08}, {"member": "at neighbouring atoms of two dimers in one row (bare Si and bare Ge)", "note": "Its own record lists a doubt.", "r²SCAN+rVV10": 0.48, "HSE06-D3(BJ)": 0.63, "rev-vdW-DF2": 0.49, "RPBE": 0.57}, {"member": "at neighbouring atoms of two dimers in one row (bare Si and bare Si)", "note": "Its own record lists a doubt.", "r²SCAN+rVV10": 0.3, "HSE06-D3(BJ)": 0.42, "rev-vdW-DF2": 0.27, "RPBE": 0.33}], "agreement": {"margin": 0.03, "all methods but RPBE": {"on_each_member's_sign": {"agree": 3, "disagree": 0}, "on_each_pair's_order": {"agree": 3, "disagree": 0}}, "all methods": {"on_each_member's_sign": {"agree": 3, "disagree": 0}, "on_each_pair's_order": {"agree": 3, "disagree": 0}}, "HSE06-D3(BJ) against r²SCAN+rVV10": {"on_each_member's_sign": {"agree": 3, "disagree": 0}, "on_each_pair's_order": {"agree": 3, "disagree": 0}, "mean_difference": 0.143, "mean_absolute_difference_as_percent_of_the_mean_size": 23.4, "mean_absolute_difference_in_changes_between_members_as_percent_of_their_mean_size": 5.3}, "rev-vdW-DF2 against r²SCAN+rVV10": {"on_each_member's_sign": {"agree": 3, "disagree": 0}, "on_each_pair's_order": {"agree": 3, "disagree": 0}, "mean_difference": -0.02, "mean_absolute_difference_as_percent_of_the_mean_size": 4.3, "mean_absolute_difference_in_changes_between_members_as_percent_of_their_mean_size": 6.6}, "RPBE against r²SCAN+rVV10": {"on_each_member's_sign": {"agree": 3, "disagree": 0}, "on_each_pair's_order": {"agree": 3, "disagree": 0}, "mean_difference": 0.0467, "mean_absolute_difference_as_percent_of_the_mean_size": 7.6, "mean_absolute_difference_in_changes_between_members_as_percent_of_their_mean_size": 9.2}}}, {"quantity": "the largest rise on the whole way from the reactants to the products, any desorption included, in eV", "methods_and_checks": ["Plane-wave PAW DFT on slabs in the DFT code, with no zero-point terms. A learned potential proposed the structures, r²SCAN+rVV10 converged them, and any other method is a single point on those. This sort of step missed our check against measurements. Against 3 measured activation energies of hydrides' and HCl's sticking on Si(001) and Ge(001), with zero-point terms added and the lowest of our mechanisms for each, r²SCAN+rVV10 was off by 0.33 eV on average (98% of their mean size), and too low in each. On the same structures the error was 0.26 eV (77%) in HSE06-D3(BJ), 0.21 eV (62%) in rev-vdW-DF2, 0.19 eV (57%) in RPBE. An apparent activation energy of sticking is only a rough measure of the saddle's energy from the gas. RPBE has no dispersion term, so can put a state that dispersion binds, as it does a large adsorbed molecule, far too high. The methods' agreement is therefore also counted without it."], "members": [{"member": "at neighbouring atoms of two dimers in one row (bare Ge and bare Ge)", "note": "Its own record lists a doubt.", "r²SCAN+rVV10": 1.06, "HSE06-D3(BJ)": 1.22, "rev-vdW-DF2": 1.02, "RPBE": 1.08}, {"member": "at neighbouring atoms of two dimers in one row (bare Si and bare Ge)", "note": "Its own record lists a doubt.", "r²SCAN+rVV10": 0.48, "HSE06-D3(BJ)": 0.63, "rev-vdW-DF2": 0.49, "RPBE": 0.57}, {"member": "at neighbouring atoms of two dimers in one row (bare Si and bare Si)", "note": "Its own record lists a doubt.", "r²SCAN+rVV10": 0.3, "HSE06-D3(BJ)": 0.42, "rev-vdW-DF2": 0.27, "RPBE": 0.33}], "agreement": {"margin": 0.03, "all methods but RPBE": {"on_each_member's_sign": {"agree": 3, "disagree": 0}, "on_each_pair's_order": {"agree": 3, "disagree": 0}}, "all methods": {"on_each_member's_sign": {"agree": 3, "disagree": 0}, "on_each_pair's_order": {"agree": 3, "disagree": 0}}, "HSE06-D3(BJ) against r²SCAN+rVV10": {"on_each_member's_sign": {"agree": 3, "disagree": 0}, "on_each_pair's_order": {"agree": 3, "disagree": 0}, "mean_difference": 0.143, "mean_absolute_difference_as_percent_of_the_mean_size": 23.4, "mean_absolute_difference_in_changes_between_members_as_percent_of_their_mean_size": 5.3}, "rev-vdW-DF2 against r²SCAN+rVV10": {"on_each_member's_sign": {"agree": 3, "disagree": 0}, "on_each_pair's_order": {"agree": 3, "disagree": 0}, "mean_difference": -0.02, "mean_absolute_difference_as_percent_of_the_mean_size": 4.3, "mean_absolute_difference_in_changes_between_members_as_percent_of_their_mean_size": 6.6}, "RPBE against r²SCAN+rVV10": {"on_each_member's_sign": {"agree": 3, "disagree": 0}, "on_each_pair's_order": {"agree": 3, "disagree": 0}, "mean_difference": 0.0467, "mean_absolute_difference_as_percent_of_the_mean_size": 7.6, "mean_absolute_difference_in_changes_between_members_as_percent_of_their_mean_size": 9.2}}}, {"quantity": "the saddle's energy from the gas, in eV", "methods_and_checks": ["Plane-wave PAW DFT on slabs in the DFT code, with no zero-point terms. A learned potential proposed the structures, r²SCAN+rVV10 converged them, and any other method is a single point on those. This sort of step missed our check against measurements. Against 3 measured activation energies of hydrides' and HCl's sticking on Si(001) and Ge(001), with zero-point terms added and the lowest of our mechanisms for each, r²SCAN+rVV10 was off by 0.33 eV on average (98% of their mean size), and too low in each. On the same structures the error was 0.26 eV (77%) in HSE06-D3(BJ), 0.21 eV (62%) in rev-vdW-DF2, 0.19 eV (57%) in RPBE. An apparent activation energy of sticking is only a rough measure of the saddle's energy from the gas. RPBE has no dispersion term, so can put a state that dispersion binds, as it does a large adsorbed molecule, far too high. The methods' agreement is therefore also counted without it."], "members": [{"member": "at neighbouring atoms of two dimers in one row (bare Ge and bare Ge)", "note": "Its own record lists a doubt.", "r²SCAN+rVV10": 0.11, "HSE06-D3(BJ)": 0.34, "rev-vdW-DF2": 0.24, "RPBE": 0.64}, {"member": "at neighbouring atoms of two dimers in one row (bare Si and bare Ge)", "note": "Its own record lists a doubt.", "r²SCAN+rVV10": -0.47, "HSE06-D3(BJ)": -0.25, "rev-vdW-DF2": -0.31, "RPBE": 0.13}, {"member": "at neighbouring atoms of two dimers in one row (bare Si and bare Si)", "note": "Its own record lists a doubt.", "r²SCAN+rVV10": -0.65, "HSE06-D3(BJ)": -0.47, "rev-vdW-DF2": -0.52, "RPBE": -0.11}], "agreement": {"margin": 0.03, "all methods but RPBE": {"on_each_member's_sign": {"agree": 3, "disagree": 0}, "on_each_pair's_order": {"agree": 3, "disagree": 0}}, "all methods": {"on_each_member's_sign": {"agree": 2, "disagree": 1}, "on_each_pair's_order": {"agree": 3, "disagree": 0}}, "HSE06-D3(BJ) against r²SCAN+rVV10": {"on_each_member's_sign": {"agree": 3, "disagree": 0}, "on_each_pair's_order": {"agree": 3, "disagree": 0}, "mean_difference": 0.21, "mean_absolute_difference_as_percent_of_the_mean_size": 51.2, "mean_absolute_difference_in_changes_between_members_as_percent_of_their_mean_size": 6.6}, "rev-vdW-DF2 against r²SCAN+rVV10": {"on_each_member's_sign": {"agree": 3, "disagree": 0}, "on_each_pair's_order": {"agree": 3, "disagree": 0}, "mean_difference": 0.14, "mean_absolute_difference_as_percent_of_the_mean_size": 34.1, "mean_absolute_difference_in_changes_between_members_as_percent_of_their_mean_size": 3.9}, "RPBE against r²SCAN+rVV10": {"on_each_member's_sign": {"agree": 2, "disagree": 1}, "on_each_pair's_order": {"agree": 3, "disagree": 0}, "mean_difference": 0.557, "mean_absolute_difference_as_percent_of_the_mean_size": 135.8, "mean_absolute_difference_in_changes_between_members_as_percent_of_their_mean_size": 9.2}}}, {"quantity": "the adsorption energy, in eV", "methods_and_checks": ["Plane-wave PAW DFT on slabs in the DFT code, with no zero-point terms. A learned potential proposed the structures, r²SCAN+rVV10 converged them, and any other method is a single point on those. This sort of step missed our check against measurements. Against 3 measured activation energies of hydrides' and HCl's sticking on Si(001) and Ge(001), with zero-point terms added and the lowest of our mechanisms for each, r²SCAN+rVV10 was off by 0.33 eV on average (98% of their mean size), and too low in each. On the same structures the error was 0.26 eV (77%) in HSE06-D3(BJ), 0.21 eV (62%) in rev-vdW-DF2, 0.19 eV (57%) in RPBE. An apparent activation energy of sticking is only a rough measure of the saddle's energy from the gas. RPBE has no dispersion term, so can put a state that dispersion binds, as it does a large adsorbed molecule, far too high. The methods' agreement is therefore also counted without it."], "members": [{"member": "at neighbouring atoms of two dimers in one row (bare Ge and bare Ge)", "note": "Its own record lists a doubt.", "r²SCAN+rVV10": -0.95, "HSE06-D3(BJ)": -0.88, "rev-vdW-DF2": -0.78, "RPBE": -0.43}, {"member": "at neighbouring atoms of two dimers in one row (bare Si and bare Ge)", "note": "Its own record lists a doubt.", "r²SCAN+rVV10": -0.95, "HSE06-D3(BJ)": -0.88, "rev-vdW-DF2": -0.8, "RPBE": -0.45}, {"member": "at neighbouring atoms of two dimers in one row (bare Si and bare Si)", "note": "Its own record lists a doubt.", "r²SCAN+rVV10": -0.94, "HSE06-D3(BJ)": -0.89, "rev-vdW-DF2": -0.79, "RPBE": -0.45}], "agreement": {"margin": 0.03, "all methods but RPBE": {"on_each_member's_sign": {"agree": 3, "disagree": 0}, "on_each_pair's_order": {"agree": 0, "disagree": 0, "too_close_to_tell": 3}}, "all methods": {"on_each_member's_sign": {"agree": 3, "disagree": 0}, "on_each_pair's_order": {"agree": 0, "disagree": 0, "too_close_to_tell": 3}}, "HSE06-D3(BJ) against r²SCAN+rVV10": {"on_each_member's_sign": {"agree": 3, "disagree": 0}, "on_each_pair's_order": {"agree": 0, "disagree": 0, "too_close_to_tell": 3}, "mean_difference": 0.0633, "mean_absolute_difference_as_percent_of_the_mean_size": 6.7, "mean_absolute_difference_in_changes_between_members_as_percent_of_their_mean_size": null}, "rev-vdW-DF2 against r²SCAN+rVV10": {"on_each_member's_sign": {"agree": 3, "disagree": 0}, "on_each_pair's_order": {"agree": 0, "disagree": 0, "too_close_to_tell": 3}, "mean_difference": 0.157, "mean_absolute_difference_as_percent_of_the_mean_size": 16.5, "mean_absolute_difference_in_changes_between_members_as_percent_of_their_mean_size": null}, "RPBE against r²SCAN+rVV10": {"on_each_member's_sign": {"agree": 3, "disagree": 0}, "on_each_pair's_order": {"agree": 0, "disagree": 0, "too_close_to_tell": 3}, "mean_difference": 0.503, "mean_absolute_difference_as_percent_of_the_mean_size": 53.2, "mean_absolute_difference_in_changes_between_members_as_percent_of_their_mean_size": null}}}, {"quantity": "the reaction energy, in eV", "methods_and_checks": ["Plane-wave PAW DFT on slabs in the DFT code, with no zero-point terms. A learned potential proposed the structures, r²SCAN+rVV10 converged them, and any other method is a single point on those. This sort of step missed our check against measurements. Against 3 measured activation energies of hydrides' and HCl's sticking on Si(001) and Ge(001), with zero-point terms added and the lowest of our mechanisms for each, r²SCAN+rVV10 was off by 0.33 eV on average (98% of their mean size), and too low in each. On the same structures the error was 0.26 eV (77%) in HSE06-D3(BJ), 0.21 eV (62%) in rev-vdW-DF2, 0.19 eV (57%) in RPBE. An apparent activation energy of sticking is only a rough measure of the saddle's energy from the gas. RPBE has no dispersion term, so can put a state that dispersion binds, as it does a large adsorbed molecule, far too high. The methods' agreement is therefore also counted without it."], "members": [{"member": "at neighbouring atoms of two dimers in one row (bare Ge and bare Ge)", "note": "Its own record lists a doubt.", "r²SCAN+rVV10": -1.18, "HSE06-D3(BJ)": -0.98, "rev-vdW-DF2": -0.67, "RPBE": -0.38}, {"member": "at neighbouring atoms of two dimers in one row (bare Si and bare Ge)", "note": "Its own record lists a doubt.", "r²SCAN+rVV10": -2.17, "HSE06-D3(BJ)": -1.94, "rev-vdW-DF2": -1.63, "RPBE": -1.29}, {"member": "at neighbouring atoms of two dimers in one row (bare Si and bare Si)", "note": "Its own record lists a doubt.", "r²SCAN+rVV10": -2.62, "HSE06-D3(BJ)": -2.38, "rev-vdW-DF2": -2.14, "RPBE": -1.81}], "agreement": {"margin": 0.03, "all methods but RPBE": {"on_each_member's_sign": {"agree": 3, "disagree": 0}, "on_each_pair's_order": {"agree": 3, "disagree": 0}}, "all methods": {"on_each_member's_sign": {"agree": 3, "disagree": 0}, "on_each_pair's_order": {"agree": 3, "disagree": 0}}, "HSE06-D3(BJ) against r²SCAN+rVV10": {"on_each_member's_sign": {"agree": 3, "disagree": 0}, "on_each_pair's_order": {"agree": 3, "disagree": 0}, "mean_difference": 0.223, "mean_absolute_difference_as_percent_of_the_mean_size": 11.2, "mean_absolute_difference_in_changes_between_members_as_percent_of_their_mean_size": 2.8}, "rev-vdW-DF2 against r²SCAN+rVV10": {"on_each_member's_sign": {"agree": 3, "disagree": 0}, "on_each_pair's_order": {"agree": 3, "disagree": 0}, "mean_difference": 0.51, "mean_absolute_difference_as_percent_of_the_mean_size": 25.6, "mean_absolute_difference_in_changes_between_members_as_percent_of_their_mean_size": 4.2}, "RPBE against r²SCAN+rVV10": {"on_each_member's_sign": {"agree": 3, "disagree": 0}, "on_each_pair's_order": {"agree": 3, "disagree": 0}, "mean_difference": 0.83, "mean_absolute_difference_as_percent_of_the_mean_size": 41.7, "mean_absolute_difference_in_changes_between_members_as_percent_of_their_mean_size": 5.6}}}]}